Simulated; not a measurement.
{"formula": "CuCdGaS3", "space_group": "Cm", "property": "point defect", "of": {"defect": "In on Cd's site"}, "method": {"name": "r²SCAN supercell at one k-point, searched from several starting structures in PBEsol, corrected for its size, and set against HSE06's band edges", "program": "VASP 6.6.1, with our DFT code for the band edges and the permittivity, and pydefect 0.10.1 for the correction", "known_error": "Twenty donors' levels were 0.15 eV from measured ones on average, but the seven deeper than 0.1 eV were 0.4 off and the worst 1.4; formation energies were 0.5 eV off for Schottky and Frenkel pairs, nearly all in halides, and a like calculation of neutral oxygen vacancies was 0.8 eV off."}, "notes": ["Charges from +1 to −1 were calculated, in a supercell of 48 atoms whose images lie 9.5 Å apart. There, at one mean-value k-point, away from Γ, VASP relaxed twelve defect structures with PBEsol, and then, with r²SCAN, the best at each charge that the defect held. A relaxation stops, often at its first step in the second functional, once it is predicted to gain under 4 meV more in the first or 8 meV in the second, and that gain is counted. One that runs out of steps may have up to 50 meV left. The size correction (after Kumagai and Oba) uses a static permittivity of 9.8 to 11.1 by axis.", "Only the nearest neighbours are listed, so longer bonds may be left out.", "The remaining notes are on the crystal's structure and ground state.", "r²SCAN puts Cu's and Ag's filled d levels too high, so such a compound's gap is typically 0.6 to 1.1 eV too narrow, and can close."], "values": {"host_band_gap_eV": 1.42, "stable_charges": [1, 0], "transition_levels": [{"charges": "+1/0", "above_valence_band_eV": 1.39, "below_conduction_band_eV": 0.02, "kind": "shallow donor"}], "formation_energy_with_fermi_level_at_valence_band_top_eV": {"+1": -0.59, "0": 0.81, "-1": 2.79}, "formation_energy_with_fermi_level_in_mid_gap_eV": 0.12, "growth_for_these_energies": {"favours_the_defect": "most", "chemical_potentials_from_elements_at_0_K_eV": {"In": -0.16, "Cd": -0.36}, "in_equilibrium_with": ["the phases into which the crystal would decompose, in its place", "solid CdS from the Materials Project", "solid CuGaS₂ from the Materials Project", "solid Cu₃Ga from the Materials Project", "solid GaS from the Materials Project", "solid CdIn₂S₄ from the Materials Project"]}}, "structure": {"cell": {"a": 12.859, "b": 3.847, "c": 5.548, "beta": 115.39}, "sites": [["Cu", "2a", 0, 0, 0], ["Cd", "2a", 0.3315, 0, 0.3166], ["Ga", "2a", 0.6579, 0, 0.6318], ["S", "2a", 0.1497, 0, 0.87], ["S", "2a", 0.5075, 0, 0.2279], ["S", "2a", 0.8307, 0, 0.6121]], "relaxed_in": "r²SCAN", "starting_structure": "a calculated one, made by putting other elements into a structure from the Materials Project or the Crystallography Open Database and relaxing it with the learned potential PET-OMat"}, "ground_state": {"method": "r²SCAN", "program": "our DFT code", "energy_above_hull_meV_per_atom": 28, "magnetic_order": "none"}, "notes_on_the_results": {"notes": ["Aligned by the mean electrostatic potential, HSE06's valence-band top lies 0.68 eV below r²SCAN's, and its conduction-band bottom 0.17 eV above r²SCAN's, whose gap is 0.57 eV with the supercell's settings. Unless it is said below, a deep level stays put while those edges move, so its depth changes by that edge's shift.", "The level (+1/0) is shallow: no deeper state of its electron was found by a search that began in PBEsol, and a hydrogen-like model with a calculated band mass of 0.16 free-electron masses binds it by roughly 0.021 eV. No negative state was found to be stable in the gap (though the crossing (+1/−1) lies only 0.27 eV inside the conduction band).", "At a charge of +1, it has 4 S at 2.49 to 2.54 Å, where Cd had 4 S at 2.51 to 2.58 Å.", "At a charge of −1 it or the atoms near it can rearrange, but the best such structure that was found misses being stable by 0.57 eV where it comes nearest: it has 4 S at 2.80 to 2.92 Å, where Cd had 4 S at 2.51 to 2.58 Å, and lies 0.5 Å off the site, and one S atom has moved 0.9 Å away from the defect's site.", "These energies put the crystal 28 meV per atom above its competing phases of other formulas, which is within the functional's error, so it is taken as level with them, which narrows the chemical potentials' range or fixes them.", "With the Fermi level less than 0.59 eV above the valence-band top its energy is below zero, so it would form until it had pushed the Fermi level back."]}, "run_times": {"this_property": ["Our DFT code, r²SCAN single point (6 atoms, 64 k-points): 9 s on 4 vCPUs (AMD EPYC).", "Our DFT code, HSE06 single point with band energies (6 atoms, 135 k-points, bands at 1 k-point): 70 s on 16 vCPUs (AMD EPYC).", "Our DFT code, r²SCAN single point with band energies (6 atoms, 144 k-points, bands at 4 k-points): 10 s on 4 vCPUs (AMD EPYC).", "Our DFT code, r²SCAN DFPT Γ-point phonons, permittivity and Born charges with their ground state (6 atoms, 320 k-points, further k-points of its own for the field's response): 63 s on 16 vCPUs (AMD EPYC).", "pydefect, finite-size charge corrections, 17 runs: 2 to 4 s each on 4 vCPUs, summing to 46 s.", "Its runs, timed or not, include those on the perfect crystal, and any on an element, but not those behind its hull of competing phases."]}}